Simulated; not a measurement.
{"formula": "Sc3Al2Ge4", "space_group": "C2/m", "property": "plasma frequency and Fermi velocity", "method": {"name": "r²SCAN", "program": "The DFT code and BoltzTraP2 26.3.1", "known_error": "In our tests on 28 metals, its plasma frequencies missed the measured ones by 13% in the median and were mostly too high, most of all in the magnets Fe and FeSn, at 1.7 and 2.6 times the measured."}, "notes": ["BoltzTraP2 interpolated the bands from 914 irreducible k-points. The sums over the Fermi surface are at 300 K, without spin–orbit coupling. The plasma frequency is Drude's, unscreened. All electrons are taken to have one mean free path λ, which isn't calculated. Correlations that make electrons heavier are left out."], "values": {"plasma_frequency_eV": 2.75, "rms_fermi_velocity_1e5_m_per_s": 4.09, "resistivity_times_mean_free_path_1e-16_ohm_m2": 28.5, "lowest_plasma_frequency_eV": 2.28, "highest_plasma_frequency_eV": 3.35, "resistivity_times_mean_free_path_along_best_axis_1e-16_ohm_m2": 19.5, "resistivity_times_mean_free_path_along_worst_axis_1e-16_ohm_m2": 41.9}, "structure": {"cell": {"a": 14.369, "b": 3.994, "c": 6.396, "beta": 112.5}, "sites": [["Sc", "2a", 0, 0, 0], ["Sc", "4i", 0.1305, 0, 0.5834], ["Al", "4i", 0.3277, 0, 0.0143], ["Ge", "4i", 0.2137, 0, 0.2503], ["Ge", "4i", 0.4932, 0, 0.6947]], "relaxed_in": "r²SCAN", "starting_structure": "a calculated one from the Alexandria database"}, "ground_state": {"method": "r²SCAN", "program": "dft", "energy_above_hull_meV_per_atom": 12, "magnetic_order": "none"}, "notes_on_the_results": {"notes": ["The plasma frequency is 3.35 eV at 2° from c, 2.51 at 2° from the normal to the bc plane and 2.28 along b, with a root mean square of 2.75. On their own k-mesh, these sums have 0.33 states per eV and atom at the Fermi level.", "The resistivity times λ is 19.5 × 10⁻¹⁶ Ω m² along c, 33.1 normal to the bc plane and 41.9 along b, with a harmonic mean of 28.5."]}, "run_times": {"this_property": ["r²SCAN single point with band energies, 5 runs (9 atoms, 288 k-points): from 9 s (bands at 121 k-points) to 18 s (bands at 914 k-points) on 16 vCPUs (AMD EPYC), summing to 61 s.", "BoltzTraP2, band interpolation and Boltzmann transport, 3 runs (9 atoms, 5 bands): from 3 s (121 irreducible k-points) to 5 s (914 irreducible k-points) on 4 vCPUs (AMD EPYC), summing to 11 s.", "Together these used 17 vCPU-minutes."]}}